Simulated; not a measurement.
{"formula": "Ba2Pt4InGa3", "space_group": "P-4m2", "property": "Bader charges", "method": {"name": "r²SCAN, with Bader's analysis of the density", "program": "our DFT code", "known_error": "In our tests on over 100 crystals, our DFT code's and VASP's mean charges of an element differed by 0.01 e in the median, and by about 0.3 e at most, in perchlorates, where our DFT code's match a calculation with all the electrons."}, "notes": ["Sites are numbered by element in the order of the structure's list, and are given only where an element's atoms differ by 0.05 e or more.", "A Bader charge is not an oxidation state: in a salt it's usually smaller, and in an alloy it also counts how the atoms share the space.", "Our own script averages the atoms' charges, and gives any maximum of the density on a bond between two like atoms of a non-metal or metalloid to those atoms.", "Electrons between the atoms, as in an electride, count as an atom's unless the density has a maximum there.", "The values leave out spin–orbit coupling."], "values": {"mean_charges_e": {"Ba": 1.31, "Pt": -1.15, "In": 0.56, "Ga": 0.47}, "charges_of_unlike_sites_e": {"Pt1": -0.97, "Pt2": -0.96, "Pt3": -1.33, "Ga1": 0.37, "Ga2": 0.51}, "mean_basin_volumes_Å3": {"Ba": 24.2, "Pt": 26.0, "In": 19.1, "Ga": 15.5}}, "structure": {"cell": {"a": 4.551, "c": 10.526}, "sites": [["Ba", "2g", 0, 0.5, 0.2403], ["Pt", "1a", 0, 0, 0], ["Pt", "1b", 0.5, 0.5, 0], ["Pt", "2g", 0, 0.5, 0.6383], ["In", "1c", 0.5, 0.5, 0.5], ["Ga", "1d", 0, 0, 0.5], ["Ga", "2g", 0, 0.5, 0.8868]], "relaxed_in": "r²SCAN", "starting_structure": "a calculated one from the Alexandria database"}, "ground_state": {"method": "r²SCAN", "program": "our DFT code", "energy_above_hull_meV_per_atom": 39, "magnetic_order": "none"}, "run_times": {"this_property": ["Our DFT code, r²SCAN single point with Bader charges (10 atoms, 384 k-points): 52 s on 4 vCPUs (AMD EPYC)."]}}